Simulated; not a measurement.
{"formula": "Cd2P2O7", "space_group": "P-1", "property": "Seebeck coefficient against doping and temperature", "of": {"carriers": "electrons"}, "method": {"name": "Boltzmann equation at a constant relaxation time, on r²SCAN's bands with spin–orbit coupling", "program": "The DFT code and BoltzTraP2 26.3.1", "known_error": "In our only tests with gaps over 1 eV in r²SCAN, on three oxides and TiCoSb, whose gaps reach 2.2 eV, it fell short of all 14 measured coefficients, typically by a third."}, "notes": ["BoltzTraP2 interpolated the bands from 303 k-points that symmetry leaves distinct, and misses further points near the edges by about 1 meV.", "Each mass is that of one parabolic band with as many electrons and the same conductivity or Seebeck coefficient.", "The values without an axis are for grains of all orientations side by side. In so low a symmetry the axes are the conductivity's principal ones, which are found anew at each doping and temperature.", "While one sign of carrier conducts, the coefficient depends on how the relaxation time changes with energy, and not on its length. The second set of values has scattering in proportion to the density of states, which in doped crystals missed measurements by more, nearly always falling short, and sometimes had the wrong sign.", "The highest power factor is sought among the dopings of 10¹⁷ to 10²¹ per cm³ that give the coefficient the carriers' own sign, and leave the Fermi level within 0.5 eV of the gap.", "Doping only moves the Fermi level in the static crystal's bands, which is crude at 10²¹ per cm³. Phonon drag and polarons are left out, and whether the crystal can be so doped or so heated isn't calculated.", "The remaining notes are on the crystal's structure and ground state.", "The gap in r²SCAN is typically 20 to 30% too narrow, by our tests."], "caution": "Some of these results are doubtful; see the notes after them.", "values": {"net_doping_per_cm3": [1e+18, 1e+19, 1e+20, 1e+21], "seebeck_coefficient_microvolt_per_K": {"300 K": [-386, -197, -61, null], "600 K": [-477, -282, -112, null], "900 K": [-530, -334, -152, null]}, "seebeck_coefficient_with_scattering_by_density_of_states_microvolt_per_K": {"300 K": [-337, -155, -38, null], "600 K": [-427, -235, -77, null], "900 K": [-479, -284, -109, null]}, "seebeck_coefficient_by_axis_microvolt_per_K": {"best conducting": {"300 K": [-386, -197, -61, null], "600 K": [-477, -282, -112, null], "900 K": [-530, -334, -152, null]}, "second": {"300 K": [-386, -197, -61, null], "600 K": [-477, -282, -113, null], "900 K": [-531, -334, -153, null]}, "third": {"300 K": [-386, -197, -61, null], "600 K": [-476, -282, -112, null], "900 K": [-530, -333, -152, null]}}, "conductivity_over_relaxation_time_1e18_per_ohm_m_s": {"300 K": [0.064, 0.63, 6.0, null], "600 K": [0.062, 0.62, 5.9, null], "900 K": [0.06, 0.6, 5.8, null]}, "conductivity_over_relaxation_time_by_axis_1e18_per_ohm_m_s": {"best conducting": {"300 K": [0.066, 0.65, 6.2, null], "600 K": [0.064, 0.64, 6.1, null], "900 K": [0.062, 0.62, 6.0, null]}, "second": {"300 K": [0.065, 0.65, 6.2, null], "600 K": [0.063, 0.63, 6.1, null], "900 K": [0.061, 0.61, 5.9, null]}, "third": {"300 K": [0.06, 0.6, 5.7, null], "600 K": [0.058, 0.58, 5.6, null], "900 K": [0.056, 0.56, 5.4, null]}}, "fermi_level_above_the_conduction_band_bottom_eV": {"300 K": [-0.05, 0.02, 0.17, null], "600 K": [-0.16, -0.03, 0.16, null], "900 K": [-0.28, -0.1, 0.14, null]}, "conductivity_mass_in_electron_masses": {"300 K": [0.44, 0.45, 0.47, null], "600 K": [0.46, 0.46, 0.48, null], "900 K": [0.47, 0.47, 0.49, null]}, "seebeck_mass_in_electron_masses": {"300 K": [0.43, 0.44, 0.44, null], "600 K": [0.44, 0.44, 0.45, null], "900 K": [0.44, 0.44, 0.45, null]}, "highest_power_factor_over_relaxation_time_1e10_W_per_m_K2_s": {"300 K": 2.7, "600 K": 7.6, "900 K": 14}, "doping_at_that_power_factor_per_cm3": {"300 K": 3e+19, "600 K": 7e+19, "900 K": 1e+20}, "seebeck_coefficient_at_that_power_factor_microvolt_per_K": {"300 K": -129, "600 K": -136, "900 K": -137}, "gap_of_these_bands_eV": 3.56}, "structure": {"cell": {"a": 6.623, "b": 6.655, "c": 6.799, "alpha": 84.23, "beta": 64.85, "gamma": 82.2}, "sites": [["Cd", "2i", 0.1182, 0.1616, 0.2511], ["Cd", "2i", 0.2746, 0.3606, 0.6613], ["P", "2i", 0.2369, 0.6598, 0.2451], ["P", "2i", 0.3616, 0.8649, 0.8096], ["O", "2i", 0.0712, 0.8355, 0.3643], ["O", "2i", 0.1008, 0.5059, 0.2157], ["O", "2i", 0.2108, 0.7432, 0.7653], ["O", "2i", 0.2578, 0.0797, 0.8855], ["O", "2i", 0.3925, 0.568, 0.3492], ["O", "2i", 0.4006, 0.1377, 0.3676], ["O", "2i", 0.4035, 0.7476, 0.0137]], "relaxed_in": "r²SCAN", "starting_structure": "a calculated one from the Materials Project"}, "ground_state": {"method": "r²SCAN", "program": "dft", "energy_above_hull_meV_per_atom": 0, "magnetic_order": "none"}, "notes_on_the_results": {"notes": ["The bands have a gap of 3.56 eV, against a gap of 3.56 eV without spin–orbit coupling.", "Within 0.3 eV of their bottom, the conduction bands have minima at Γ (one valley).", "A null Seebeck coefficient at one doping is where the Fermi level would lie over 0.5 eV beyond the gap, which wasn't calculated."]}, "run_times": {"this_property": ["r²SCAN+SOC single point with band energies, 3 runs (22 atoms, 36 k-points): from 37 s (bands at 53 k-points) to 2.0 min (bands at 198 k-points) on 16 vCPUs (Intel Xeon), summing to 3.7 min.", "BoltzTraP2, band interpolation and Boltzmann transport (22 atoms, 11 bands, 303 irreducible k-points): 7 s on 4 vCPUs (Intel Xeon).", "BoltzTraP2, band interpolation and search for valleys (22 atoms, 11 bands, 303 irreducible k-points): 4 s on 4 vCPUs (Intel Xeon).", "Together these used 59 vCPU-minutes."]}}